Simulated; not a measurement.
{"series": "Core levels after adsorption of substituted benzenes on Ru(0001), with a full layer of H in fcc hollows", "what_changes": "the substituent", "about": "These values are gathered from the members' own records, and the series may have further members that aren't given here. A pair of members is compared in the methods that have both. The methods disagree on it if two put it in opposite orders, each by more than any stated margin, and it's otherwise too close to tell if one is within that margin. Signs are counted likewise. A percentage is null where the mean size is within the margin. Agreement between methods doesn't show that they're right.", "quantities": [{"quantity": "shift of the named atom's line from the free molecule's, in eV", "methods_and_checks": ["Plane-wave PAW DFT in VASP 6.6.1, as the difference of total energies with and without a core hole, corrected on a surface for the hole's periodic images. Each functional takes the same structure, which r²SCAN+rVV10 in our DFT code relaxed, mostly from a learned potential's proposal. Each element's binding energies are tied to one measured line, so the functionals' agreement on their size shows little, and it's their changes between members that test them. The runs have a frozen core, and on our test molecules r²SCAN's 2p shifts of Al, Si, P and S were on average 6 to 7% larger than all-electron PySCF's, by up to 0.6 eV, and some metals' were off by as large a share or more. A small shift whose initial- and final-state parts nearly cancel can be off by a larger one. A member with unlike atoms of an element gives the sort that its note names. Unless the quantity names an element, that atom can be of another element from one member to the next, as the one that binds comes first. Outside metals each face has its own zero, its vacuum level, so a change of binding energy between faces includes that of their potentials, and spectra wouldn't show it as it stands. Members can differ in their site and coverage, and their own records have the known errors."], "members": [{"member": "aniline", "note": "1s of N in aniline (which has no bond to the surface), bonded to 2 H and C; counted from free aniline's N bonded to 2 H and C; its sort is unchecked against measurements", "r²SCAN": -1.27, "RPBE": -1.34, "PBEsol": -1.28}, {"member": "PhSH", "note": "2p3/2 of S in PhSH (which has no bond to the surface), bonded to H and C; counted from free PhSH's S bonded to H and C; its own record has a doubt; its sort is unchecked against measurements", "r²SCAN": -1.07, "RPBE": -1.18, "PBEsol": -1.1}, {"member": "benzaldehyde", "note": "1s of O in benzaldehyde (which has no bond to the surface), bonded to C; counted from free benzaldehyde's O bonded to C; its own record has a doubt; its sort is unchecked against measurements", "r²SCAN": -1.8, "RPBE": -1.93, "PBEsol": -1.86}], "agreement": {"margin": 0.1, "all methods": {"on_each_member's_sign": {"agree": 3, "disagree": 0}, "on_each_pair's_order": {"agree": 3, "disagree": 0}}, "RPBE against r²SCAN": {"on_each_member's_sign": {"agree": 3, "disagree": 0}, "on_each_pair's_order": {"agree": 3, "disagree": 0}, "mean_difference": -0.103, "mean_absolute_difference_as_percent_of_the_mean_size": 7.5, "mean_absolute_difference_in_changes_between_members_as_percent_of_their_mean_size": 8.2}, "PBEsol against r²SCAN": {"on_each_member's_sign": {"agree": 3, "disagree": 0}, "on_each_pair's_order": {"agree": 3, "disagree": 0}, "mean_difference": -0.0333, "mean_absolute_difference_as_percent_of_the_mean_size": 2.4, "mean_absolute_difference_in_changes_between_members_as_percent_of_their_mean_size": 6.8}}}, {"quantity": "C 1s binding energy from the Fermi level, in eV", "methods_and_checks": ["Plane-wave PAW DFT in VASP 6.6.1, as the difference of total energies with and without a core hole, corrected on a surface for the hole's periodic images. Each functional takes the same structure, which r²SCAN+rVV10 in our DFT code relaxed, mostly from a learned potential's proposal. Each element's binding energies are tied to one measured line, so the functionals' agreement on their size shows little, and it's their changes between members that test them. The runs have a frozen core, and on our test molecules r²SCAN's 2p shifts of Al, Si, P and S were on average 6 to 7% larger than all-electron PySCF's, by up to 0.6 eV, and some metals' were off by as large a share or more. A small shift whose initial- and final-state parts nearly cancel can be off by a larger one. A member with unlike atoms of an element gives the sort that its note names. Unless the quantity names an element, that atom can be of another element from one member to the next, as the one that binds comes first. Outside metals each face has its own zero, its vacuum level, so a change of binding energy between faces includes that of their potentials, and spectra wouldn't show it as it stands. Members can differ in their site and coverage, and their own records have the known errors."], "members": [{"member": "aniline", "note": "1s of C in aniline (which has no bond to the surface), bonded to N and 2 C; its own record has a doubt; its sort is unchecked against measurements", "r²SCAN": 285.27, "RPBE": 285.21, "PBEsol": 285.29}, {"member": "PhSH", "note": "1s of C in PhSH (which has no bond to the surface), bonded to 2 C and S; its own record has a doubt; its sort is unchecked against measurements", "r²SCAN": 285.08, "RPBE": 285.02, "PBEsol": 285.13}, {"member": "benzaldehyde", "note": "1s of C in benzaldehyde (which has no bond to the surface), bonded to H, O and C; its own record has a doubt; its sort is unchecked against measurements", "r²SCAN": 285.71, "RPBE": 285.55, "PBEsol": 285.63}], "agreement": {"margin": 0.1, "all methods": {"on_each_member's_sign": {"agree": 3, "disagree": 0}, "on_each_pair's_order": {"agree": 3, "disagree": 0}}, "RPBE against r²SCAN": {"on_each_member's_sign": {"agree": 3, "disagree": 0}, "on_each_pair's_order": {"agree": 3, "disagree": 0}, "mean_difference": -0.0933, "mean_absolute_difference_as_percent_of_the_mean_size": 0.0, "mean_absolute_difference_in_changes_between_members_as_percent_of_their_mean_size": 15.9}, "PBEsol against r²SCAN": {"on_each_member's_sign": {"agree": 3, "disagree": 0}, "on_each_pair's_order": {"agree": 3, "disagree": 0}, "mean_difference": -0.00333, "mean_absolute_difference_as_percent_of_the_mean_size": 0.0, "mean_absolute_difference_in_changes_between_members_as_percent_of_their_mean_size": 20.6}}}]}